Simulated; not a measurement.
{"formula": "NiCr2GeO6", "space_group": "R3", "property": "orbital make-up of the electronic states", "method": {"name": "r²SCAN+U (U = 2.4 eV on Ni and 1 eV on Cr), with Löwdin's projections of the states", "program": "our DFT code", "known_error": "In our tests on eleven compounds of Cr to Ni, VASP's U, which acts on other orbitals than our DFT code's, gave the d states 1 to 9 points more of the valence edge, in one made the lowest empty state another band's, and moved the d states' centre up by up to 0.4 eV and the anion's p down by up to 0.6 in the five where those were compared, while another choice of orbitals often changes a share by 10 to 60% of itself."}, "notes": ["Our DFT code projects the states on free atoms' orbitals, made orthogonal by Löwdin's method, and our own script averages over energy, so counts and shares are approximate.", "A shell's centre is the mean energy of the middle 80% of its filled states, over all its element's atoms, and its marks are the means around their 10% and 90% points. Its count includes its share of the bonds, so a formally empty shell has one too.", "What a shell has below the lowest energy that is counted, as in the 2s bands of N, O and F, is left out, so its count can be short.", "Energies are from the valence-band top, and states are counted down to −12 eV, or −17 for Ge 4s. A shell may have gaps between its marks, so its centre is a mean and needn't be a level. Weight in a distant band can pull a mark far out, and the centre too.", "The U lowers the filled states of the shell that it acts on and raises the empty ones, so these figures depend on its size.", "The shares of the highest filled and the lowest empty state are means over any states that are degenerate with them. Those within 0.3 eV can differ, since a flatter band nearby can outweigh that state.", "The rest of the states lies in shells that aren't named, such as most elements' outer s, or in no orbital, as between the atoms. Most metals' empty p shells aren't projected on, so their neighbours' counts and shares take in part of that weight.", "The remaining notes are on the crystal's structure and ground state.", "In our tests on oxides, the gap in r²SCAN with a U missed measured ones by 0.5 eV on average, and was about as often too wide as too narrow.", "r²SCAN+U can choose the wrong magnetic order, or give one to a crystal that really has none."], "values": {"filled_shells": {"Ni 3d": {"electrons_per_atom": 8.2, "centre_eV": -2.85, "lower_mark_eV": -5.5, "upper_mark_eV": -1.1}, "Cr 3d": {"electrons_per_atom": 4.1, "centre_eV": -2.11, "lower_mark_eV": -5.5, "upper_mark_eV": -0.2}, "Ge 4s": {"electrons_per_atom": 0.6, "centre_eV": -8.04, "lower_mark_eV": -8.8, "upper_mark_eV": -2.6}, "Ge 4p": {"electrons_per_atom": 0.9, "centre_eV": -5.47, "lower_mark_eV": -6.6, "upper_mark_eV": -2.3}, "O 2p": {"electrons_per_atom": 5.0, "centre_eV": -3.63, "lower_mark_eV": -6.4, "upper_mark_eV": -1.2}}, "shares_within_0.3_eV_of_the_valence_band_top_percent": {"Cr 3d": 59, "O 2p": 34, "Ni 3d": 3, "Ge 4p": 1, "the rest": 3}, "shares_within_0.3_eV_of_the_conduction_band_bottom_percent": {"Cr 3d": 69, "O 2p": 14, "Ni 3d": 4, "Ge 4s": 1, "Ge 4p": 1, "the rest": 12}, "shares_of_the_highest_filled_state_percent": {"Cr 3d": 56, "O 2p": 39, "Ni 3d": 2, "the rest": 3}, "shares_of_the_lowest_empty_state_percent": {"Cr 3d": 73, "O 2p": 10, "Ni 3d": 2, "Ge 4s": 1, "Ge 4p": 1, "the rest": 13}, "other_spins_edge_below_the_valence_band_top_eV": 0.6, "other_spins_edge_above_the_conduction_band_bottom_eV": 0.78, "top_and_bottom_have_opposite_spins": false}, "structure": {"cell": {"a": 4.976, "c": 13.542}, "sites": [["Ni", "3a", 0, 0, 0], ["Cr", "3a", 0, 0, 0.2026], ["Cr", "3a", 0, 0, 0.704], ["Ge", "3a", 0, 0, 0.505], ["O", "9b", 0.0104, 0.357, 0.7755], ["O", "9b", 0.045, 0.6753, 0.2689]], "relaxed_in": "r²SCAN+U (U = 2.4 eV on Ni and 1 eV on Cr)", "starting_structure": "a calculated one from the Alexandria database"}, "ground_state": {"method": "r²SCAN+U", "program": "our DFT code", "energy_above_hull_meV_per_atom": 25, "magnetic_order": "ferrimagnetic"}, "run_times": {"this_property": ["Our DFT code, r²SCAN+U single point with density of states (10 atoms, 6×6×6 k-mesh, 14×14×14 k-mesh for the density of states, spin-polarised): 59 s on 16 vCPUs (AMD EPYC)."]}}